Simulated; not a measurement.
{"formula": "BaRhZn2Ge", "space_group": "P4/mmm", "property": "Bader charges", "method": {"name": "r²SCAN, with Bader's analysis of the density", "program": "our DFT code", "known_error": "In our tests on over 100 crystals, our DFT code's and VASP's mean charges of an element differed by 0.01 e in the median, and by about 0.3 e at most, in perchlorates, where our DFT code's match a calculation with all the electrons."}, "notes": ["A Bader charge is not an oxidation state: in a salt it's usually smaller, and in an alloy it also counts how the atoms share the space.", "Our own script averages the atoms' charges, and gives any maximum of the density on a bond between two like atoms of a non-metal or metalloid to those atoms.", "Electrons between the atoms, as in an electride, count as an atom's unless the density has a maximum there."], "values": {"mean_charges_e": {"Ba": 1.15, "Rh": -0.94, "Zn": 0.05, "Ge": -0.31}, "mean_basin_volumes_Å3": {"Ba": 27.5, "Rh": 21.2, "Zn": 19.7, "Ge": 24.6}}, "structure": {"cell": {"a": 4.879, "c": 4.736}, "sites": [["Ba", "1a", 0, 0, 0], ["Rh", "1d", 0.5, 0.5, 0.5], ["Zn", "2e", 0, 0.5, 0.5], ["Ge", "1c", 0.5, 0.5, 0]], "relaxed_in": "r²SCAN", "starting_structure": "a calculated one from the Alexandria database"}, "ground_state": {"method": "r²SCAN", "program": "our DFT code", "energy_above_hull_meV_per_atom": 130, "magnetic_order": "none"}, "run_times": {"this_property": ["Our DFT code, r²SCAN single point with Bader charges (5 atoms, 768 k-points): 21 s on 4 vCPUs (Intel Xeon)."]}}